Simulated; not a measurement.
{"material": "amorphous Si₅₀K₃₀Ge₂₀ oxide", "nominal_atomic_percent": {"Ge": 7.84, "K": 11.76, "O": 60.78, "Si": 19.61}, "how_its_cells_were_made": "The learned potential PET-MAD-S 1.6 cooled 6 melts of about 102 atoms (starting temperature 3700 to 4200 K) at 81 to 91 K/ps, with its pressure corrected to DFT's, to 45% of their starting temperature, and then to 300 K in a few ps. VASP, in r²SCAN+rVV10 without spin, then relaxed each glass's atoms and volume at 0 K. Springs kept the hot anions from pairing. So fast a quench leaves more disorder than a real glass has, and the composition may really crystallise or unmix.", "cell": "Number 5 of 6. One cell's values scatter about the glass's.", "atoms_in_the_cell": {"Ge": 8, "K": 12, "O": 62, "Si": 20}, "structure": {"method": "A learned potential's quench, last relaxed in r²SCAN+rVV10 by our DFT code.", "cubic_cell_side_angstrom": 11.587, "positions_angstrom": {"Ge": [[9.02, 7.12, 6.59], [4.11, 5.82, 11.42], [3.73, 2.68, 9.48], [4.73, 3.17, 7.13], [8.47, 2.46, 5.34], [5.84, 10.17, 10.79], [5.74, 1.54, 0.21], [10.7, 0.98, 3.72]], "K": [[10.91, 11.44, 9.71], [10.06, 4.82, 3.16], [3.51, 10.84, 7.73], [0.76, 8.79, 6.91], [5.71, 2.55, 3.78], [8.21, 10.74, 6.68], [1.44, 11.26, 0.88], [4.12, 6.73, 7.45], [0.68, 6.47, 9.41], [6.19, 7.01, 3.37], [3.16, 5.07, 4.34], [7.65, 2.67, 9.17]], "O": [[9.82, 8.79, 5.8], [0.72, 11.16, 7.57], [6.32, 0.29, 10.67], [11.1, 0.3, 5.27], [9.65, 2.34, 3.98], [8.28, 8.18, 7.84], [0.33, 2.12, 7.07], [2.48, 8.51, 8.86], [10.99, 4.06, 8.53], [11.44, 9.43, 0.04], [0.41, 1.52, 2.7], [4.28, 7.15, 10.28], [1.06, 4.17, 3.03], [5.62, 10.17, 3.43], [0.26, 6.45, 4.6], [2.36, 8.31, 11.56], [1.22, 7.19, 2.18], [4.43, 0.42, 4.75], [1.64, 6.04, 6.81], [5.73, 5.74, 5.58], [9.44, 4.88, 10.36], [9.36, 9.01, 10.08], [3.65, 9.5, 4.97], [10.68, 6.65, 7.03], [2.68, 4.86, 11.08], [1.89, 2.66, 0.96], [10.15, 11.25, 2.71], [2.83, 2.13, 3.35], [2.04, 2.58, 9.93], [6.89, 2.82, 0.51], [5.82, 10.15, 6.23], [3.14, 8.92, 2.4], [10.5, 8.09, 3.19], [2.35, 11.17, 3.41], [3.72, 6.56, 1.4], [4.16, 9.89, 10.36], [0.2, 4.12, 11.03], [5.57, 4.93, 11.25], [6.42, 3.66, 7.14], [9.84, 7.11, 0.22], [7.77, 6.91, 10.22], [2.05, 0.84, 5.67], [11.19, 4.36, 5.92], [1.23, 8.86, 4.2], [7.79, 4.05, 4.95], [4.36, 2.29, 11.08], [8.38, 9.44, 3.59], [5.8, 4.6, 2.3], [5.2, 0.63, 1.63], [7.58, 11.41, 2.12], [9.36, 2.67, 6.89], [5.93, 9.73, 0.9], [7.9, 5.32, 0.8], [6.77, 9.31, 9.63], [8.08, 5.67, 7.03], [8.97, 9.49, 1.03], [9.99, 2.22, 10.21], [4.5, 1.69, 8.24], [7.43, 1.15, 5.33], [8.58, 6.99, 4.76], [3.93, 3.08, 5.67], [4.08, 4.15, 8.57]], "Si": [[10.53, 3.68, 10.07], [6.05, 10.87, 2.06], [10.85, 3.3, 7.11], [0.63, 0.66, 6.45], [10.03, 8.77, 0.01], [1.5, 2.76, 2.57], [6.51, 4.42, 0.93], [8.05, 8.31, 9.42], [2.6, 9.62, 3.76], [0.24, 5.85, 6.14], [0.42, 7.62, 3.52], [9.35, 8.37, 4.33], [3.28, 8.48, 10.2], [5.03, 10.48, 4.95], [8.83, 10.4, 2.35], [1.7, 3.55, 11.22], [2.57, 7.73, 1.46], [8.75, 6.06, 11.21], [2.93, 0.86, 4.34], [6.95, 4.9, 6.12]]}}, "density": {"method": "The volume that VASP's r²SCAN+rVV10 gave after the learned potential's quench.", "known_error": "It was 4% from the measured density (root mean square) in 45 oxide glasses and dense films.", "g_per_cm3": 2.78}, "thermal_conductivity": {"method": "Calculated by the harmonic theory of Allen and Feldman, in r²SCAN+rVV10 without spin, by our plane-wave PAW DFT code. That relaxed the cell's atoms again at its volume, to 0.003 eV/Å, and found its force constants by perturbation theory, at 500 eV and Γ. They were interpolated to 4×4×4 wavevectors, with the long-ranged forces of the Born charges. A mode's diffusivity sums its couplings to the others by the heat flux, and we gave that sum's delta function a Gaussian's standard deviation of 1.2 meV, which is four spacings of the lower half of the modes. The modes have Bose–Einstein statistics, and the structure is frozen at every temperature. Anharmonicity, the long free paths of sound waves, any electrons' heat and a film's interfaces are left out.", "known_error": "It usually reads low, and it failed its check on films. For about 55 bulk oxide glasses at room temperature, it gave a median 0.8 of the measured value, and 0.65 to 1.1 for eight in ten. About a quarter of those were measured as diffusivities, which we multiplied by our own heat capacities. For 19 oxide and nitride films the median was 0.8 too, but that range was 0.5 to 1.6, and it predicted the changes between one laboratory's films no better than assuming none. In–Zn and In–Ga–Zn oxides read 0.45 to 0.75, and no oxide of Hf or Zr could be checked. Other temperatures are nearly unchecked, and the cold values can be much lower still, as Si₃N₄'s was at 100 K.", "cautions": ["Some of these results are doubtful; see the notes after them."], "at_300_k_w_per_m_k": 0.609, "along_x_y_and_z_at_300_k_w_per_m_k": [0.584, 0.658, 0.586], "by_temperature_w_per_m_k": {"100 K": 0.379, "150 K": 0.476, "200 K": 0.536, "250 K": 0.578, "300 K": 0.609, "400 K": 0.652, "500 K": 0.679, "600 K": 0.697}, "notes_on_the_results": {"cautions": ["In this cell, some interpolated modes away from Γ are imaginary, and are left out."]}}, "dielectric_response": {"method": "Perturbation theory in r²SCAN+rVV10 by our DFT code, on a shifted 2×2×2 mesh, with the ions' part from the harmonic modes at Γ. One soft mode can dominate that part in a cell.", "known_error": "These weren't themselves checked against measurements. In 356 oxide cells both constants were a median 2% above those of a method in VASP, whose static constant erred by about 25% against measured oxides. That one was 1.6 to 1.8 times too high for five of nine films with much La or Zr, and only 0.4 to 0.6 of the four highest measured constants, those of Nb₂O₅, SrTa₂O₆, LaLuO₃ and a bismuth borate.", "electronic_dielectric_constant": 2.39, "static_dielectric_constant": 7.03, "mean_born_charges_e": {"Ge": 3.09, "K": 1.19, "O": -1.63, "Si": 3.1}}, "run_times": ["r²SCAN+rVV10 relaxation, perturbation theory with a field and Allen–Feldman sums in our DFT code (102 atoms): 577 s on 16 vCPUs (AMD EPYC)."]}